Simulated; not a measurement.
{"formula": "CoFeTa4O12", "space_group": "Cmmm", "property": "lattice thermal conductivity", "of": {"temperature_K": 300}, "method": {"name": "the phonons' Boltzmann equation with three-phonon, four-phonon and isotope scattering but none by spins, and wave-like tunnelling between branches, on forces from r²SCAN+U", "program": "The DFT code, phono3py 4.13 and FourPhonon 1.3, with our own scripts for the force constants", "known_error": "In our test of r²SCAN near 300 K on 44 crystals that are bonded in three dimensions, it lay typically 13% above single crystals' measured values and 50% above polycrystals', and one in ten was off by a factor of 2. None of those was a metal or a magnet, or held hydrogen."}, "notes": ["The crystal is taken as perfectly ordered, and any mixing of its elements on one kind of site, as in a solid solution, would usually lower the conductivity, and greatly if their masses differ widely.", "The conductivity is a mean over directions, for the perfect lattice as it is at 0 K, whether or not that survives to this temperature.", "The force constants were fitted to the forces in 40 randomly displaced supercells, with Born charges found by perturbation theory with PBEsol+U, on the crystal as relaxed in that, with a U of 3.32 eV on Co and 3.5 eV on Fe.", "The strongest bonds set the cubic forces' share, which says little of a loosely held atom.", "The carriers' medians are weighted by the heat that each mode carries, and that of the free path needn't be the product of the other two. These medians follow whichever modes still carry the heat, so more scattering can raise them.", "Branches are counted from the lowest at each wavevector.", "The phonons' mesh has 490 wavevectors, and a listed mode's share of the heat is that of all its equivalent wavevectors together. The modes nearest Γ also stand for the longer waves that the mesh misses, so their shares, and those of the lowest frequencies, depend on the mesh.", "Tunnelling between branches is in the conductivity, and is left out of the shares of the heat and of the medians.", "An element's sites are numbered in the order in which the structure lists them.", "The heat capacity and the diffusivity too are the vibrations' alone.", "Wavevectors q are in the reciprocal axes of the conventional cell.", "The values leave out spin–orbit coupling.", "The remaining notes are on the crystal's structure and ground state.", "In our tests on oxides, the gap in r²SCAN with a U missed measured ones by 0.5 eV on average, and was about as often too wide as too narrow.", "r²SCAN+U can choose the wrong magnetic order, or give one to a crystal that really has none."], "structure": {"cell": {"a": 6.718, "b": 6.745, "c": 9.182}, "sites": [["Co", "2a", 0, 0, 0], ["Fe", "2c", 0.5, 0, 0.5], ["Ta", "4k", 0, 0, 0.3302], ["Ta", "4l", 0, 0.5, 0.1685], ["O", "4h", 0.1889, 0, 0.5], ["O", "4i", 0, 0.3119, 0], ["O", "8n", 0, 0.2932, 0.32], ["O", "8o", 0.2046, 0, 0.1769]], "relaxed_in": "r²SCAN+U (U = 2.3 eV on Co and 2.5 eV on Fe)", "starting_structure": "a calculated one from the Materials Project"}, "values": {"conductivity_W_per_m_K": 6.1, "conductivity_by_axis_W_per_m_K": {"a": 6.7, "b": 6.1, "c": 5.5}, "isotopically_pure_conductivity_W_per_m_K": 6.1, "conductivity_in_100_nm_grains_W_per_m_K": 4.3, "conductivity_by_axis_within_one_100_nm_grain_W_per_m_K": {"a": 4.7, "b": 4.6, "c": 3.7}, "frequency_below_which_heat_is_carried_in_100_nm_grains_cm-1": {"50%": 93, "90%": 285}, "percent_of_heat_by_the_lowest_three_branches_in_100_nm_grains": 33, "lattice_thermal_diffusivity_mm2_per_s": 2.2, "isochoric_heat_capacity_MJ_per_m3_K": 2.74, "heat_carriers": {"median_free_path_nm": 23, "median_speed_km_per_s": 2.7, "median_lifetime_ps": 6.9, "percent_of_heat_capacity_that_carries_half_the_heat": 0.94}, "frequency_below_which_heat_is_carried_cm-1": {"50%": 73, "90%": 246}, "percent_of_heat_by_frequency_cm-1": {"0 to 50": 34, "50 to 100": 35, "100 to 150": 12, "150 to 200": 6, "200 to 250": 4, "250 to 300": 4, "300 to 350": 1, "over 350": 4}, "percent_of_heat_by_branch": {"1": 20, "2": 9, "3": 16, "4": 10, "5": 18, "6": 1, "7 to 54": 26}, "modes_that_carry_the_most_heat": [{"branch": 1, "at": "q = (0, 1/7, 0)", "equivalent_wavevectors": 2, "frequency_cm-1": 17, "speed_km_per_s": 2.3, "lifetime_ps": 250, "percent_of_heat": 3.6}, {"branch": 1, "at": "q = (1/7, 0, 0)", "equivalent_wavevectors": 2, "frequency_cm-1": 17, "speed_km_per_s": 2.4, "lifetime_ps": 230, "percent_of_heat": 3.4}, {"branch": 2, "at": "q = (1/7, 0, 0)", "equivalent_wavevectors": 2, "frequency_cm-1": 22, "speed_km_per_s": 3.0, "lifetime_ps": 140, "percent_of_heat": 3.3}, {"branch": 5, "at": "q = (0, 0, 1/5)", "equivalent_wavevectors": 2, "frequency_cm-1": 49, "speed_km_per_s": 6.5, "lifetime_ps": 27, "percent_of_heat": 3.2}, {"branch": 5, "at": "q = (1/7, 1/7, 1/5)", "equivalent_wavevectors": 8, "frequency_cm-1": 73, "speed_km_per_s": 5.5, "lifetime_ps": 10, "percent_of_heat": 2.7}, {"branch": 1, "at": "q = (0, 0, 1/5)", "equivalent_wavevectors": 2, "frequency_cm-1": 22, "speed_km_per_s": 2.8, "lifetime_ps": 110, "percent_of_heat": 2.5}, {"branch": 1, "at": "q = (1/7, 1/7, 0)", "equivalent_wavevectors": 4, "frequency_cm-1": 31, "speed_km_per_s": 2.8, "lifetime_ps": 63, "percent_of_heat": 2.3}, {"branch": 1, "at": "q = (0, 1/7, 1/5)", "equivalent_wavevectors": 4, "frequency_cm-1": 27, "speed_km_per_s": 2.5, "lifetime_ps": 77, "percent_of_heat": 2.2}], "heat_capacity_weighted_anharmonic_linewidth_percent_of_frequency": 3.2, "cubic_forces_at_classical_thermal_displacements_percent_of_harmonic": 14, "four_phonon_percent_of_heat_carrying_phonons_scattering": 12, "tunnelling_percent_of_conductivity": 10}, "ground_state": {"method": "r²SCAN+U", "program": "dft", "energy_above_hull_meV_per_atom": 0, "magnetic_order": "antiferromagnetic"}, "notes_on_the_results": {"notes": ["The forces are those of the antiferromagnetic state that was calculated, at 0 K. Its spins or orbitals then have less symmetry than the crystal, so the fit averages the force constants over their domains, and misses the harmonic forces by 0.7%. Heat that the spins carry is left out, and so is their scattering of phonons. That scattering would lower the lattice's part, above all where the spins are disordered. In our test at 300 K, MnF₂, MnO and MnTe, and NiO and Fe₂O₃ with a U, came out at 0.7 to 1.4 times their measured conductivities, but Cr₂O₃ at 3.4 times.", "The conductivity would be 18% higher without four-phonon scattering, and unchanged in the relaxation-time approximation.", "Our own correction for the longest sound waves, which phono3py's mesh samples poorly, gives 13% of the conductivity.", "The grains' walls are taken to scatter every phonon. The conductivity in grains includes 0.63 W/(m K) of tunnelling, which was calculated again with the walls' scattering added to the modes' widths. The values by axis within one grain include tunnelling.", "Tunnelling isn't calculated again for the mean values without four-phonon scattering and with one isotope of each element, but is held at 0.63 W/(m K).", "By the fitted force constants, the lowest optical mode at Γ is 42 cm⁻¹, moving the atoms mostly along a, with 99% of its kinetic energy on Ta (61% on Ta1 and 38% on Ta2); and the lowest mode of the waves that double the cell, at q = (0, 0, 1/2), is 38 cm⁻¹, moving the atoms mostly along b, with 90% of its kinetic energy on Ta (47% on Ta2 and 43% on Ta1). Under 40 cm⁻¹ the fit can be off by tens of cm⁻¹, and can hide a weak instability. A mode can be low because its atoms are heavy, so these shares needn't show which atom is held most loosely. But a separate calculation by frozen waves gave 32 cm⁻¹ for the lowest optical mode at Γ and 28 cm⁻¹ for the lowest mode of the waves that double the cell. So at least one of the two calculations is off there, and the conductivity may be too.", "A separate calculation of its harmonic spectrum, by frozen waves, found no imaginary mode at its own wavevectors."]}, "run_times": {"this_property": ["Drawing of randomly displaced supercells: 3 s on 4 vCPUs (AMD EPYC).", "r²SCAN+U single point, 44 runs (spin-polarised): from 44 s (108 atoms, 3 k-points) to 3.6 min (180 atoms, 4 k-points) on 16 vCPUs (AMD EPYC), summing to 84 min.", "PBEsol+U single point, 2 runs (36 atoms, 24 k-points, spin-polarised): 45 to 56 s each on 4 vCPUs (AMD EPYC).", "PBEsol+U single point (36 atoms, 90 k-points, spin-polarised): 37 s on 16 vCPUs (AMD EPYC).", "PBEsol+U search for the lowest filling of the orbitals (36 atoms, 6 k-points, spin-polarised, light settings): 2.9 min on 4 vCPUs (AMD EPYC).", "PBEsol+U relaxation (36 atoms, 24 k-points, spin-polarised, 6 steps): 34 s on 16 vCPUs (AMD EPYC).", "PBEsol+U single point with band energies, 2 runs (36 atoms, 90 k-points, spin-polarised): 61 s (bands at 35 k-points) and 78 s (bands at 72 k-points) on 16 vCPUs (AMD EPYC).", "PBEsol+U DFPT permittivity and Born charges with their ground state (36 atoms, 32 k-points, further k-points of its own for the field's response, spin-polarised): 5.0 min on 16 vCPUs (AMD EPYC).", "phono3py and FourPhonon, phonon Boltzmann transport with three-phonon scattering and randomly sampled four-phonon processes, after a fit of force constants to given forces (18 atoms, 490 three-phonon q-points): 5.0 min on 16 vCPUs (AMD EPYC).", "Together these used 26 vCPU-hours."]}}